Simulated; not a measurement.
{"formula": "La2MnFe2", "space_group": "C2/m", "property": "magnetic ordering temperature, exchange couplings and magnons", "method": {"name": "r²SCAN linear response, with a classical Monte Carlo", "program": "The DFT code and UppASD 6.0.2"}, "notes": ["These values belong to the calculated collinear order, which may well not be the real one, and another order would have others.", "The spins are turned slightly, with all the electrons free to relax, and the energy is mapped on E = −Σ J e·e over pairs of unit vectors, so a positive J favours parallel spins.", "The Curie–Weiss temperature is much rougher than an ordering temperature, and can have the wrong sign where couplings compete.", "A coupling's neighbours are the number of such pairs that an atom of its first site has, on average.", "The remaining notes are on the crystal's structure and ground state.", "r²SCAN puts the magnetic metals Cr, Fe and Co too low in energy beside many of their compounds, so one that has been made can seem unstable, most of all where that element is among its competing phases.", "r²SCAN can give a metal moments that are too large, or that the real one lacks, and can choose the wrong order."], "caution": "Some of these results are doubtful; see the notes after them.", "values": {"neel_temperature_K": 435, "mean_field_temperature_K": 869, "curie_weiss_temperature_K": 471, "model_keeps_the_order": true, "magnon_bandwidth_meV": null, "mean_spins_with_what_they_induce_μB": {"Mn": 3.43, "Fe": 2.1}, "chief_couplings": [{"pair": "Fe–Fe", "distance_Å": 2.44, "neighbours": 1, "spins": "parallel", "J_meV": 114.8}, {"pair": "Fe–Fe", "distance_Å": 2.84, "neighbours": 1, "spins": "opposed", "J_meV": 19.6}, {"pair": "Fe–Fe", "distance_Å": 4.64, "neighbours": 2, "spins": "parallel", "J_meV": -12.2}, {"pair": "Mn–Fe", "distance_Å": 2.62, "neighbours": 4, "spins": "parallel", "J_meV": 46.5}, {"pair": "Mn–Fe", "distance_Å": 4.66, "neighbours": 2, "spins": "parallel", "J_meV": 12.9}, {"pair": "Mn–Mn", "distance_Å": 4.64, "neighbours": 2, "spins": "parallel", "J_meV": -68.5}]}, "structure": {"cell": {"a": 10.197, "b": 4.638, "c": 5.279, "beta": 116.21}, "sites": [["La", "4i", 0.1973, 0, 0.6947], ["Mn", "2a", 0, 0, 0], ["Fe", "4i", 0.4964, 0, 0.2281]], "relaxed_in": "r²SCAN", "starting_structure": "a guess, made by putting other elements into a known structure and scaling its cell"}, "ground_state": {"method": "r²SCAN", "program": "dft", "energy_above_hull_meV_per_atom": 211, "magnetic_order": "antiferromagnetic"}, "notes_on_the_results": {"notes": ["In this calculation it is a metal. The moment on La (0.34 μB) counts as induced, and not as a spin. Induced moments are by Hirshfeld's partitioning.", "All of one atom's couplings add up to: Mn +150, Fe +254 meV. In such a sum each counts as positive where it favours this order. The model fades them out between 12 and 24 Å, and each sum is of the faded ones, though the chief couplings are given whole. Couplings that aren't listed change these sums markedly. In the model, parallel spins lie 31 meV per spin above this order, with the structure held.", "This order isn't quite stable in the model, but cooling it in UppASD finds nothing that is lower by a thousandth of its energy.", "Couplings that oppose this order cancel 38% of those that favour it. The Monte Carlo's figure is sensitive to errors in that share.", "Since this order isn't stable in the model, it has no magnons.", "The response is on a k-mesh of 450 points, with a smearing of 0.1 eV.", "A metal's distant couplings converge slowly. In our test on 142 metals of up to 16 atoms, by the force theorem, a k-mesh 1.5 times as fine, with the couplings faded out by 36 Å, changed the mean-field temperature by a median 1%. It changed those stiffnesses and magnon speeds that we would give as values by a median 3%, and one in ten by over 14%, and it reversed the order's stability against small turns in 9 of the metals.", "The remaining notes are on the crystal's structure and ground state.", "The crystal's relaxation began in space group Immm with 5 atoms in the primitive cell, and didn't keep that symmetry.", "Against the structure on which the magnetic orders were first compared, the lowest one's relaxation strains the crystal by up to 4.8% and shifts atoms by up to 0.05 Å."]}, "run_times": {"this_property": ["r²SCAN single point (10 atoms, 100 k-points, spin-polarised, light settings): 11 s on 4 vCPUs (Intel Xeon).", "r²SCAN single point with exchange couplings (10 atoms, 450 k-points, spin-polarised): 9.8 min on 16 vCPUs (Intel Xeon).", "UppASD, classical Heisenberg Monte Carlo temperature scan with the model's ground state (6 spins and 4,676 couplings per cell, supercells of some thousands of spins): 7.7 min on 4 vCPUs (AMD EPYC).", "Together these used 3.1 vCPU-hours."]}}